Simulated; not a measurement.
{"material": "amorphous SiO₂/largely crystalline HfO₂ with an oxide layer of Te, at 10.9×10¹⁴ cations/cm²", "family": "thinner and thicker dipole layers between amorphous silica and largely crystalline hafnia", "design": {"dopant": "Te", "codopant": null, "share": 50, "cations": 12}, "added_cations_1e14_per_cm2": {"Te": 10.88}, "method": "Learned potentials made this structure. NEP89 quenched the two films, and PET-MAD relaxed them, and then, with every mass set to 25 u, melted the middle of the stack at 5000 K, held it at 3200 K for 4.5 ps, cooled it to 1400 K in 9 ps and then to 100 K, and relaxed it. r²SCAN at 500 eV (PAW, Γ point, dipole correction) then relaxed it for up to 12 steps, towards 0.12 eV/Å. Atoms tagged 0 stayed where the potentials put them, and those tagged 2 moved as one body. The undoped stacks' and crystalline oxides' values were calculated beforehand in the DFT code, with the same PAW files. A threshold shift is the vacuum step of a blank, which is the same stack with a layer of HfO₂, less this stack's. The blank's layer has as many cations as this one. What HSE06 adds to the blank is taken from a blank with eight. No cell was tested for whether bonds still join the silica to the hafnia.", "check_against_measurements": "At this dose the method failed its check. With La, Al and Y, mean shifts from the blank were 0.37 V off, where predicting no shift gives 0.29, though the three came out in the measured order. From the stack with no layer, which wasn't the check's zero, they were 0.20 V off. The measured values were interpolated or scaled from other doses, and the other elements and quantities are unchecked at this one. No measured shift was compared for Te.", "limits": "There is no silicon channel, gate metal or fixed charge, and the layer was put at the interface by hand. The potentials have no explicit long-range electrostatics. PET-MAD's energies favour large dipoles more than r²SCAN's do, so it probably exaggerates differences between layers. The slab's free faces can set its gap. The melt's height is fixed by an assumed volume for each oxide, which the added thickness mostly repeats.", "note": "This is one small glass. Its step scatters from glass to glass by 0.6 to 1.2 V, depending on the layer, so only the mean of many is a prediction. A state's shares are as the DFT code divides it among the atoms, and another division would give other shares.", "zero_of_the_shifts": "The blank only adds HfO₂ to HfO₂, which should shift nothing, yet its vacuum step lies 0.41 ± 0.05 V from that of the stack with no layer, for an unknown cause. So the zero of these shifts is unsure by about that much, and those from the blank were mostly more negative than the measured ones.", "threshold_shift_of_all_cells_V": {"mean": -0.941, "standard_error": 0.08, "cells": 128, "mean_from_the_stack_with_no_layer": -0.531}, "r2SCAN": {"vacuum_step_hafnia_less_silica_eV": 0.219, "slab_gap_eV": 2.257, "highest_filled_state_shares": {"O": 0.95, "Si": 0.0, "Hf": 0.05, "Te": 0.0}, "lowest_empty_state_shares": {"O": 0.43, "Si": 0.01, "Hf": 0.0, "Te": 0.56}, "threshold_shift_V": -1.267, "largest_force_left_eV_per_angstrom": 0.532, "dopants": {"Te": {"effective_coordination_number": 3.29, "oxygen_bond_angstrom": 1.928, "share_of_its_oxygens_on_Si": 0.36, "share_of_its_oxygens_on_Hf": 0.3}}, "Si_O_Si_bridges": 42, "oxygens_on_one_Si": 12, "O_O_bonds": 0}, "structure_from_the_learned_potentials": {"cell_angstrom": [10.5, 10.5, 32.0], "elements": "O O Si O O Si O O O O Si Si O Si O O Si Si Si O Si O O O Si Si O O O O Si Si O O O O Si O O O O O Si O Si Si O Si O O O O Si O O O O O O O O Si O Si Si Si O O Si O O O O O Hf O O O O O O Hf Hf Hf Hf O Hf Hf O O O O O O O Hf O Hf O O O O O O Hf O Hf Hf O O Hf O Hf O O O O O Hf Hf Hf O O Hf O O O Hf O O O Hf Hf O O Hf O O O O Hf Hf O O O Te O O O O O Te O Te O O O O Te O Te O O O O O Te O O Te O O Te Te O Te Te Te O O", "tags": "100111001101111001110010100101000110100000010100001100010110011111110101211221212111122111112222212112211222112221221111111122221112212212112222111111111111111111111111111111111111", "positions_angstrom": [[2.025, 5.257, 12.026], [4.109, 6.675, 7.533], [1.584, 4.051, 8.057], [6.837, 10.275, 12.594], [4.365, 6.997, 10.682], [2.711, 4.205, 11.041], [2.352, 7.379, 5.78], [8.678, 5.124, 7.674], [3.354, 1.287, 10.262], [6.673, 3.238, 11.65], [1.629, 8.667, 6.501], [6.777, 6.053, 13.117], [1.292, 9.304, 15.647], [1.416, 8.501, 9.69], [5.469, 10.398, 10.221], [1.655, 8.47, 8.127], [7.398, 9.168, 8.59], [4.692, 6.225, 15.307], [6.898, 10.381, 11.002], [2.5, 2.871, 11.942], [3.836, 0.393, 6.358], [2.869, 3.189, 7.589], [8.382, 3.486, 9.669], [0.127, 3.354, 7.892], [7.422, 3.175, 13.09], [7.943, 5.652, 6.31], [7.91, 9.407, 5.49], [1.05, 7.045, 10.322], [6.96, 10.434, 7.669], [8.988, 9.174, 15.562], [5.672, 6.67, 7.953], [6.789, 10.482, 6.049], [5.194, 10.15, 5.808], [0.195, 9.485, 10.123], [4.453, 8.912, 12.605], [5.534, 3.272, 6.715], [1.196, 6.607, 11.885], [0.074, 8.82, 6.013], [6.182, 8.06, 8.649], [6.534, 6.389, 6.622], [7.602, 4.289, 5.437], [2.514, 9.981, 6.106], [3.943, 3.288, 6.359], [2.819, 9.014, 10.35], [9.007, 8.393, 6.215], [3.554, 8.131, 11.482], [3.984, 0.674, 7.964], [2.973, 6.073, 6.527], [8.116, 2.613, 7.34], [3.692, 1.853, 5.604], [7.428, 4.681, 13.677], [1.874, 4.21, 9.66], [9.042, 3.619, 8.188], [3.614, 4.779, 5.705], [7.008, 1.477, 5.404], [3.995, 7.755, 15.361], [8.846, 6.849, 5.662], [10.321, 6.428, 12.673], [5.75, 2.311, 9.368], [8.65, 8.45, 7.814], [5.913, 5.393, 8.921], [4.671, 1.059, 9.379], [7.769, 1.185, 10.571], [7.123, 2.622, 10.223], [2.097, 1.51, 11.198], [5.318, 5.668, 10.481], [6.539, 5.948, 11.514], [4.295, 4.462, 10.814], [7.038, 2.917, 6.174], [7.775, 9.288, 10.169], [1.665, 5.462, 7.278], [2.311, 7.678, 12.501], [0.502, 6.038, 26.589], [0.701, 9.928, 19.022], [2.659, 4.298, 22.441], [8.142, 7.779, 24.581], [5.422, 0.784, 24.776], [9.598, 0.822, 21.104], [8.187, 2.528, 26.535], [4.004, 9.588, 22.933], [0.497, 2.538, 26.595], [5.342, 9.603, 21.308], [2.624, 7.858, 22.378], [0.11, 6.015, 21.271], [5.232, 5.934, 21.169], [0.495, 9.541, 26.596], [6.895, 4.279, 26.162], [7.947, 7.76, 22.505], [1.563, 6.08, 22.741], [6.613, 0.771, 21.022], [1.518, 9.761, 22.178], [6.76, 9.454, 22.73], [8.143, 4.277, 24.577], [8.187, 9.524, 26.541], [5.422, 4.284, 24.772], [1.644, 7.789, 26.167], [0.172, 0.786, 24.779], [2.689, 0.888, 22.448], [2.892, 7.795, 24.58], [4.048, 6.0, 22.883], [10.225, 1.034, 14.641], [8.142, 0.776, 24.582], [5.422, 7.787, 24.774], [9.28, 2.57, 22.921], [5.43, 2.517, 21.215], [0.17, 7.789, 24.78], [4.307, 2.534, 25.062], [6.893, 7.779, 26.165], [5.056, 10.318, 14.881], [10.064, 2.967, 19.027], [1.642, 0.789, 26.17], [8.192, 6.023, 26.536], [9.558, 2.533, 25.064], [6.799, 2.545, 22.721], [5.746, 2.532, 26.589], [2.938, 9.54, 26.54], [6.525, 4.251, 20.856], [4.086, 2.533, 22.881], [7.867, 4.303, 22.47], [10.341, 9.339, 20.895], [0.018, 2.691, 21.184], [1.291, 4.332, 20.941], [1.734, 1.524, 20.455], [8.036, 0.783, 22.455], [2.893, 4.287, 24.576], [2.943, 6.039, 26.531], [2.94, 2.542, 26.538], [9.56, 6.033, 25.063], [9.303, 9.452, 22.847], [1.23, 7.728, 20.875], [4.147, 7.821, 21.029], [9.556, 9.536, 25.067], [6.891, 0.779, 26.167], [6.796, 1.015, 16.583], [5.749, 6.032, 26.586], [4.31, 6.036, 25.058], [6.728, 6.099, 22.564], [0.172, 4.284, 24.778], [1.485, 2.518, 22.705], [4.046, 4.255, 20.944], [1.647, 4.286, 26.165], [4.305, 9.536, 25.065], [5.745, 9.532, 26.593], [2.893, 0.793, 24.583], [5.406, 6.082, 19.01], [3.536, 9.257, 14.294], [9.227, 7.615, 20.963], [5.63, 2.318, 18.979], [4.498, 2.586, 16.494], [2.022, 1.572, 17.542], [8.891, 2.554, 12.99], [2.794, 3.404, 16.661], [0.634, 1.599, 10.476], [7.29, 8.439, 18.902], [4.106, 0.743, 20.944], [3.633, 5.086, 15.665], [9.288, 6.055, 22.973], [5.969, 6.176, 16.348], [9.908, 4.547, 18.059], [5.808, 9.681, 18.968], [2.284, 0.41, 19.042], [5.312, 6.21, 13.801], [6.671, 7.901, 20.664], [9.818, 3.836, 15.407], [8.672, 9.563, 19.335], [6.483, 2.205, 14.064], [6.18, 4.888, 17.836], [2.052, 2.764, 15.098], [7.996, 5.311, 18.224], [10.282, 0.14, 11.578], [9.262, 4.35, 21.075], [7.744, 7.321, 13.526], [6.906, 0.405, 14.544], [9.574, 7.64, 14.116], [1.651, 0.303, 12.27], [0.12, 2.893, 14.094], [5.244, 1.045, 17.683], [10.376, 10.342, 16.205], [9.959, 9.043, 12.958], [0.015, 5.928, 19.121]]}, "structure_after_r2SCAN": {"cell_angstrom": [10.5, 10.5, 32.0], "elements": "O O Si O O Si O O O O Si Si O Si O O Si Si Si O Si O O O Si Si O O O O Si Si O O O O Si O O O O O Si O Si Si O Si O O O O Si O O O O O O O O Si O Si Si Si O O Si O O O O O Hf O O O O O O Hf Hf Hf Hf O Hf Hf O O O O O O O Hf O Hf O O O O O O Hf O Hf Hf O O Hf O Hf O O O O O Hf Hf Hf O O Hf O O O Hf O O O Hf Hf O O Hf O O O O Hf Hf O O O Te O O O O O Te O Te O O O O Te O Te O O O O O Te O O Te O O Te Te O Te Te Te O O", "tags": "100111001101111001110010100101000110100000010100001100010110011111110101211221212111122111112222212112211222112221221111111122221112212212112222111111111111111111111111111111111111", "positions_angstrom": [[1.993, 5.317, 11.975], [4.109, 6.675, 7.533], [1.584, 4.051, 8.057], [6.821, 10.324, 12.603], [4.374, 7.055, 10.636], [2.711, 4.26, 11.041], [2.352, 7.379, 5.78], [8.678, 5.124, 7.674], [3.311, 1.393, 10.181], [6.667, 3.445, 11.535], [1.629, 8.667, 6.501], [6.773, 6.259, 13.056], [1.273, 9.659, 15.713], [1.371, 8.566, 9.692], [5.437, 10.453, 10.228], [1.655, 8.47, 8.127], [7.398, 9.168, 8.59], [4.612, 6.548, 15.154], [6.869, 10.435, 11.018], [2.515, 2.92, 11.931], [3.836, 0.393, 6.358], [2.869, 3.189, 7.589], [8.406, 3.496, 9.66], [0.127, 3.354, 7.892], [7.206, 3.334, 13.064], [7.943, 5.652, 6.31], [7.91, 9.407, 5.49], [0.933, 7.159, 10.39], [6.96, 10.434, 7.669], [9.01, 9.537, 15.094], [5.672, 6.67, 7.953], [6.789, 10.482, 6.049], [5.194, 10.15, 5.808], [0.208, 9.644, 10.053], [4.414, 9.079, 12.509], [5.534, 3.272, 6.715], [1.181, 6.684, 11.935], [0.074, 8.82, 6.013], [6.182, 8.06, 8.649], [6.534, 6.389, 6.622], [7.602, 4.289, 5.437], [2.514, 9.981, 6.106], [3.943, 3.288, 6.359], [2.8, 9.035, 10.309], [9.007, 8.393, 6.215], [3.564, 8.185, 11.444], [3.984, 0.674, 7.964], [2.973, 6.073, 6.527], [8.116, 2.613, 7.34], [3.692, 1.853, 5.604], [7.292, 4.839, 13.644], [1.889, 4.234, 9.645], [9.042, 3.619, 8.188], [3.614, 4.779, 5.705], [7.008, 1.477, 5.404], [3.99, 8.107, 15.248], [8.846, 6.849, 5.662], [10.382, 6.408, 12.84], [5.745, 2.345, 9.332], [8.65, 8.45, 7.814], [5.913, 5.393, 8.921], [4.658, 1.103, 9.372], [7.724, 1.258, 10.619], [7.108, 2.678, 10.198], [2.081, 1.585, 11.16], [5.329, 5.723, 10.484], [6.577, 6.098, 11.449], [4.294, 4.532, 10.834], [7.038, 2.917, 6.174], [7.749, 9.35, 10.163], [1.665, 5.462, 7.278], [2.368, 7.701, 12.492], [0.169, 6.922, 26.231], [0.328, 10.724, 18.673], [2.346, 5.172, 22.099], [7.809, 8.663, 24.222], [5.089, 1.668, 24.418], [9.283, 1.706, 20.753], [7.854, 3.411, 26.177], [3.657, 10.443, 22.59], [0.164, 3.422, 26.236], [5.024, 10.475, 21.01], [2.292, 8.732, 22.045], [-0.178, 6.888, 20.896], [4.879, 6.88, 20.81], [0.162, 10.424, 26.238], [6.562, 5.162, 25.804], [7.626, 8.615, 22.155], [1.231, 6.951, 22.392], [6.293, 1.628, 20.701], [1.175, 10.648, 21.818], [6.428, 10.307, 22.402], [7.809, 5.16, 24.219], [7.854, 10.408, 26.183], [5.088, 5.167, 24.414], [1.311, 8.673, 25.808], [-0.161, 1.67, 24.42], [2.338, 1.76, 22.117], [2.559, 8.679, 24.222], [3.705, 6.917, 22.529], [10.601, 1.241, 14.209], [7.809, 1.659, 24.224], [5.088, 8.671, 24.416], [8.948, 3.462, 22.545], [5.056, 3.346, 20.838], [-0.163, 8.672, 24.422], [3.973, 3.418, 24.703], [6.56, 8.663, 25.807], [4.878, 10.639, 14.731], [9.851, 3.888, 18.638], [1.309, 1.672, 25.812], [7.858, 6.907, 26.177], [9.225, 3.417, 24.706], [6.452, 3.498, 22.286], [5.412, 3.416, 26.231], [2.605, 10.424, 26.182], [6.258, 5.078, 20.192], [3.744, 3.406, 22.521], [7.592, 5.174, 22.092], [9.986, 10.198, 20.546], [-0.28, 3.564, 20.784], [1.011, 5.203, 20.593], [1.414, 2.367, 20.037], [7.729, 1.671, 22.096], [2.56, 5.17, 24.218], [2.61, 6.922, 26.172], [2.607, 3.426, 26.18], [9.227, 6.916, 24.705], [8.957, 10.321, 22.467], [0.908, 8.619, 20.54], [3.809, 8.702, 20.675], [9.223, 10.419, 24.709], [6.558, 1.662, 25.809], [6.486, 1.508, 16.424], [5.416, 6.916, 26.228], [3.977, 6.919, 24.7], [6.406, 6.901, 22.135], [-0.161, 5.167, 24.42], [1.149, 3.387, 22.33], [3.787, 5.143, 20.63], [1.314, 5.17, 25.806], [3.972, 10.42, 24.707], [5.412, 10.416, 26.235], [2.56, 1.676, 24.225], [5.166, 6.993, 18.708], [3.439, 9.504, 14.135], [8.895, 8.46, 20.59], [5.115, 2.935, 18.671], [4.272, 3.213, 16.139], [1.764, 2.118, 17.135], [8.582, 2.552, 13.248], [2.566, 4.008, 16.22], [0.572, 1.722, 10.562], [6.955, 9.28, 18.592], [3.776, 1.6, 20.645], [3.335, 5.572, 15.239], [8.957, 6.921, 22.606], [5.774, 6.339, 16.223], [9.685, 5.473, 17.702], [5.452, 10.485, 18.687], [1.945, 1.126, 18.736], [5.306, 6.548, 13.666], [6.346, 8.764, 20.345], [9.845, 3.85, 15.445], [8.274, 10.446, 19.063], [6.069, 2.389, 13.806], [6.082, 5.493, 18.082], [1.955, 3.278, 14.628], [7.85, 6.195, 18.054], [10.323, 0.16, 11.631], [8.97, 5.227, 20.685], [7.836, 7.461, 13.412], [6.71, 0.74, 14.497], [9.61, 7.789, 14.093], [1.722, 0.302, 12.155], [0.015, 3.198, 13.919], [4.836, 1.658, 17.367], [10.313, 10.75, 15.892], [10.338, 8.918, 12.778], [-0.124, 6.811, 18.753]]}, "run_times": ["melt and quench of 2 cells with the learned potential PET-MAD, 64 runs (180 atoms): 2,871 to 10,060 s each on 4 vCPUs (AMD EPYC, Intel Xeon).", "r²SCAN relaxation, 128 runs (180 atoms): 181 to 1,734 s each on 16 vCPUs (AMD EPYC, Intel Xeon).", "HSE06 single point, 4 runs (180 atoms): 1,315 to 2,470 s each on 16 vCPUs (Intel Xeon)."]}